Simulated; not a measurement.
{"formula": "C6H9N7O3", "space_group": "P-1", "property": "Bader charges", "method": {"name": "r²SCAN+rVV10, with Bader's analysis of the density", "program": "our DFT code", "known_error": "In our tests on over 100 crystals, our DFT code's and VASP's mean charges of an element differed by 0.01 e in the median, and by about 0.3 e at most, in perchlorates, where our DFT code's match a calculation with all the electrons."}, "notes": ["Sites are numbered by element in the order of the structure's list, and are given only where an element's atoms differ by 0.05 e or more.", "A Bader charge is not an oxidation state: in a salt it's usually smaller, and in an alloy it also counts how the atoms share the space.", "Our own script averages the atoms' charges, and gives any maximum of the density on a bond between two like atoms of a non-metal or metalloid to those atoms.", "The remaining notes are on the crystal's structure and ground state.", "In a crystal of molecules, the gap in r²SCAN+rVV10 was typically 35 to 45% narrower than by G₀W₀ in our tests."], "values": {"mean_charges_e": {"C": 0.95, "H": 0.28, "O": -1.2, "N": -0.65}, "charges_of_unlike_sites_e": {"C1": 1.62, "C2": 0.0, "C3": 0.67, "C4": 1.26, "C5": 0.4, "C6": 1.73, "H1": 0.02, "H2": 0.61, "H3": 0.62, "H4": 0.02, "H5": 0.07, "H6": 0.53, "H7": 0.5, "H8": 0.07, "H9": 0.05, "O1": -1.24, "O2": -1.14, "O3": -1.22, "N1": -0.47, "N2": -0.72, "N3": -0.62, "N4": -0.07, "N5": -1.3, "N6": -0.06, "N7": -1.33}, "mean_basin_volumes_Å3": {"C": 6.8, "H": 4.4, "O": 16.6, "N": 13.4}}, "structure": {"cell": {"a": 5.056, "b": 8.803, "c": 10.191, "alpha": 86.82, "beta": 82.25, "gamma": 86.02}, "sites": [["C", "2i", 0.0544, 0.2833, 0.0006], ["C", "2i", 0.2346, 0.0655, 0.343], ["C", "2i", 0.2906, 0.2702, 0.7528], ["C", "2i", 0.3832, 0.3675, 0.8474], ["C", "2i", 0.4083, 0.1675, 0.402], ["C", "2i", 0.4163, 0.2687, 0.6115], ["H", "2i", 0.0361, 0.1202, 0.3383], ["H", "2i", 0.0931, 0.6268, 0.7301], ["H", "2i", 0.1616, 0.5978, 0.5808], ["H", "2i", 0.2108, 0.9582, 0.4007], ["H", "2i", 0.3235, 0.042, 0.2422], ["H", "2i", 0.3047, 0.5485, 0.2778], ["H", "2i", 0.3567, 0.4825, 0.1151], ["H", "2i", 0.4134, 0.2806, 0.3527], ["H", "2i", 0.3875, 0.8819, 0.5979], ["O", "2i", 0.0578, 0.5602, 0.6617], ["O", "2i", 0.2915, 0.1846, 0.54], ["O", "2i", 0.3851, 0.6628, 0.4289], ["N", "2i", 0.0155, 0.8109, 0.0893], ["N", "2i", 0.113, 0.7362, 0.8883], ["N", "2i", 0.0945, 0.1812, 0.7862], ["N", "2i", 0.2278, 0.8889, 0.0329], ["N", "2i", 0.2545, 0.3739, 0.9709], ["N", "2i", 0.2788, 0.842, 0.9139], ["N", "2i", 0.4083, 0.5497, 0.1853]], "relaxed_in": "r²SCAN+rVV10", "starting_structure": "a measured one from the Crystallography Open Database"}, "ground_state": {"method": "r²SCAN+rVV10", "program": "our DFT code", "energy_above_hull_meV_per_atom": 277, "magnetic_order": "none"}, "notes_on_the_results": {"notes": ["The remaining notes are on the crystal's structure and ground state.", "Its volume ends 8% smaller than in the measured structure from which it began. The calculation leaves out thermal and zero-point expansion."]}, "run_times": {"this_property": ["Our DFT code, r²SCAN+rVV10 single point with Bader charges (50 atoms, 96 k-points): 37 s on 16 vCPUs (Intel Xeon)."]}}